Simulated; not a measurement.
{"formula": "LiNpSb2O8", "space_group": "Cmmm", "property": "relaxed structure and formation energy", "method": {"name": "r²SCAN", "program": "dft", "known_error": "On compounds of Pa to Cm in our tests, with or without rVV10, it missed over 50 measured formation enthalpies by 0.07 to 0.08 eV per atom and 147 volumes by 2.2% on average."}, "notes": ["A learned potential took the relaxation's first steps, and DFT finished it. No distortion of lower symmetry was looked for, except any that an order of spins or orbitals brings, so the crystal may be unstable against one.", "The values with spin–orbit coupling rest on a further run, with no atom moved and the spins started along c. All the others leave it out. With Pa to Cm we haven't tested the coupling's effect on the formation energy against measurement, and it can differ much between functionals and between programs.", "The hull is built from a list of measured and predicted phases of these elements, in the same method. Most of those were relaxed by a learned potential and then loosely by DFT, which in a few left the potential's cell as it was.", "In our tests the cohesive energies of Th to Cm missed by up to 1 eV per atom.", "A label such as O1 counts that element's sites, in the structure's order.", "The formation energy is relative to bcc Li, α-Np, rhombohedral Sb and O₂ molecules.", "Our list of phases has no other structure of this formula, so none was compared.", "A partly filled 5f shell has several states in r²SCAN, and a calculation can end in one that is up to 0.1 eV per atom above the lowest, with another gap and another ranking of the magnetic orders.", "The moments on neptunium are the spins alone, without the orbital moment, which opposes the spin and is usually as large or larger. The real moments on neptunium, and their order, may be quite different, or they may vanish.", "Neptunium has no stable isotope, so this crystal is radioactive.", "r²SCAN can choose the wrong magnetic order, or give one to a crystal that really has none."], "caution": "Some of these results are doubtful; see the notes after them.", "structure": {"cell": {"a": 6.786, "b": 7.248, "c": 6.125}, "sites": [["Li", "2a", 0, 0, 0], ["Np", "2d", 0, 0, 0.5], ["Sb", "4l", 0, 0.5, 0.2426], ["O", "4i", 0, 0.319, 0], ["O", "4j", 0, 0.3219, 0.5], ["O", "8o", 0.2076, 0, 0.2556]], "relaxed_in": "r²SCAN", "before_relaxation": {"source": "a calculated one from the Alexandria database", "space_group": "Cmmm", "cell": {"a": 6.867, "b": 7.297, "c": 6.21}, "sites": [["Li", "2a", 0, 0, 0], ["Np", "2d", 0, 0, 0.5], ["Sb", "4l", 0, 0.5, 0.2427], ["O", "4i", 0, 0.3177, 0], ["O", "4j", 0, 0.3191, 0.5], ["O", "8o", 0.2058, 0, 0.2589]]}}, "values": {"formation_energy_eV_per_atom": -2.132, "energy_above_hull_meV_per_atom": 49, "cohesive_energy_eV_per_atom": 4.94, "band_gap_eV": 1.03, "gap_is_direct": false, "least_direct_gap_eV": 1.31, "density_g_per_cm3": 6.78, "volume_Å3_per_atom": 12.55, "magnetic_order": "ferromagnetic", "kind_of_order_is_decided_in_this_method": false, "net_moment_μB_per_formula_unit": 2.0, "formation_energy_with_spin_orbit_eV_per_atom": -2.151, "band_gap_with_spin_orbit_eV": 1.0, "dimensions_of_bonding": 3, "is_polar": false, "nearest_neighbours_Å": {"Sb–O": 1.98, "Np–O": 2.06, "Li–O": 2.11}, "neighbours": {"Li": "6 O (4 at 2.11 and 2 at 2.31 Å) [LiO₆ octahedron, angles 84 to 96°]", "Np": "6 O (4 at 2.06 and 2 at 2.33 Å) [NpO₆ octahedron, uneven bonds, angles 87 to 93°]", "Sb": "6 O (2 at 1.98, 2 at 1.99 and 2 at 2.04 Å) [SbO₆ octahedron, angles 79 to 99°]", "O1": "2 Sb at 1.98 Å (97° apart) and 1 Li at 2.31 Å", "O2": "2 Sb at 2.04 Å (101° apart) and 1 Np at 2.33 Å", "O3": "1 Sb at 1.99 Å, 1 Np at 2.06 Å and 1 Li at 2.11 Å"}, "shortest_distances_of_other_pairs_Å": {"Sb–Sb": 2.97, "Li–Np": 3.06, "Li–Sb": 3.7, "Np–Sb": 3.74}, "lowest_mixture_of_other_formulas": [{"formula": "LiSb3O8", "space_group": "P2_1/c", "share_of_atoms": 0.5, "formation_energy_eV_per_atom": -1.656, "structure_is_from": "the Materials Project"}, {"formula": "Np2O5", "space_group": "C2/c", "share_of_atoms": 0.292, "formation_energy_eV_per_atom": -3.315, "structure_is_from": "the Materials Project"}, {"formula": "LiSbO3", "space_group": "Pnna", "share_of_atoms": 0.208, "formation_energy_eV_per_atom": -1.853, "structure_is_from": "the Materials Project"}], "energy_above_that_mixture_meV_per_atom": 49}, "notes_on_the_results": {"notes": ["Through its 6 O, Li shares edges with 2 Np, and corners with 8 Sb. Through its 6 O, Np shares edges with 2 Li, and corners with 8 Sb. Through its 6 O, Sb shares edges with 2 Sb, and corners with 4 Li and 4 Np.", "The magnetic order is undecided, since the states that were compared may fill their orbitals differently.", "The band gap is indirect, from the zone-boundary point k = (0, 1, 0) to a point near k = (0.44, 0.06, 0). Both edges of the gap belong to the majority spin. The least direct gap within one spin lies at a point near k = (0.59, 0, 0). r²SCAN puts the filled 5f levels of neptunium too high and the empty ones too low, so the real gap may be much wider than r²SCAN's, as it was by 1.5 to 2 eV in our tests of three dioxides. Here k is in the reciprocal axes of the conventional cell."]}, "run_times": {"relaxation_and_ground_state": ["The learned potential PET-OMat, first guess at the structure, which DFT may not use (12 atoms): 7 s on 4 vCPUs (AMD EPYC).", "r²SCAN single point, 11 runs: from 12 s (12 atoms, 72 k-points, spin-polarised, light settings) to 50 s (12 atoms, 256 k-points, spin-polarised) on 4 vCPUs (Intel Xeon), summing to 4.5 min.", "r²SCAN single point, 14 runs (spin-polarised): from 10 s (24 atoms, 36 k-points, light settings) to 48 s (24 atoms, 135 k-points) on 16 vCPUs (Intel Xeon), summing to 5.4 min.", "r²SCAN relaxation, 4 runs (spin-polarised): from 31 s (12 atoms, 256 k-points, 2 steps) to 2.0 min (24 atoms, 32 k-points, 5 steps) on 16 vCPUs (Intel Xeon), summing to 3.6 min.", "r²SCAN single point with band energies, 4 runs (12 atoms, 256 k-points, spin-polarised): from 15 s (bands at 34 k-points) to 28 s (bands at 92 k-points) on 16 vCPUs (Intel Xeon), summing to 78 s.", "r²SCAN single point with band energies (12 atoms, 36 k-points, bands at 17 k-points, spin-polarised): 17 s on 4 vCPUs (Intel Xeon).", "r²SCAN+SOC single point with band energies (12 atoms, 36 k-points, bands at 17 k-points): 30 s on 16 vCPUs (Intel Xeon).", "Together these used 3.2 vCPU-hours."]}}